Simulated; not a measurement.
{"step": "BBB* → B2* + B*", "face": "NiSi₂(111)", "about": "Part of a survey of atoms and small clusters of C, B, Si and P, some with N or O, which a precursor or co-reactant might leave in the thermal atomic layer deposition of NiSi2 on itself. The slab was cut from the crystal at rev-vdW-DF2's lattice (a = 5.437 Å), and is 10.9 Å thick, with its lowest 50% of atoms held and Si outermost. In rev-vdW-DF2 it had the lowest surface energy of 18 endings of 9 low-index faces that aren't polar, each in its smallest cell, at chemical potentials midway between those of the film's equilibria with its two neighbouring solids. In rev-vdW-DF2's tests of this slab with Cl, CO and an adatom, a finer k-mesh than the energies' moved an energy of adsorption by up to 0.02 eV (2.5%), a wider cell (where the site was the same) by 0.009 eV (1.1%), and more held layers by 0.01 eV (1.2%), where the percentages are of those energies' mean size.", "method": "Plane-wave PAW DFT in our DFT code. rev-vdW-DF2 made the structures and vibrations, from starts that learned potentials proposed, and r²SCAN+rVV10, optB88-vdW and RPBE are single points on those structures. optB88-vdW is close kin to rev-vdW-DF2, so their agreement shows little, and RPBE has no dispersion, so it binds large fragments too weakly. A star marks what is adsorbed. Each fragment is alone in its cell on a clean face, where a film that grows is crowded and rough. Energies are electronic, with no zero-point energy unless they say so. The slab is Ni36Si72, with its lowest 54 atoms held, in a cell of 1.15 nm² by 25 Å, with a dipole correction. Its k-mesh is 2×2 shifted for structures and 3×3 shifted for energies, which are extrapolated from a Gaussian smearing of 0.2 eV. Each energy had a search for lower electronic states. rev-vdW-DF2's also tested for a magnet, and the other methods have spin only where it found one. Wavenumbers are with the slab held still, so by the reduced mass the stretch of a bond to one of its atoms is too low, by up to about half where that atom is much the lighter. Reactants and products are each at their lowest found, and apart, from runs that aren't among those timed here. Atoms count as bonded within 1.22 times the sum of their covalent radii plus 0.1 Å, and hollows of different stacking aren't told apart.", "search": "The learned potential PET-MAD began 18 scans and 40 guesses with the bonds half made, and refined the lowest, which it also tried at 24 other places. Another learned potential climbed from 32 copies of the lowest tops. DFT tried 1 of the lowest paths, and a lower one may exist. Moves between sites and conformers are taken to be faster than the step. One calculator jumped between all these structures, which is the likely cause of any warning on its trajectory's energy.", "known_errors": ["Against 15 barriers of small molecules on Ru, Rh, Ir and NiAl, derived from measurements (three are those of functionals that match molecular beams, one of them RPBE), the mean absolute error was 0.41 eV (46% of the mean size) in rev-vdW-DF2, 0.50 (55%) in r²SCAN+rVV10, 0.35 (39%) in optB88-vdW and 0.16 (18%) in RPBE. On average rev-vdW-DF2 put the 7 from the gas 0.56 eV (77%) too low, the 5 splittings on the surface 0.29 eV (31%) too low and the 3 recombinations 0.28 eV (22%) too high. In rev-vdW-DF2, 29 differences between them of over 0.2 eV (0.87 on average) were 58% off, and 86% had the right sign. So rev-vdW-DF2 missed our pass mark (0.2 eV and 25%, with differences under 50% off and 85% right in sign). RPBE met it. Trends between faces are barely tested. No measured case had a halogen, a precursor or a large ligand, or was on Mo or a silicide.", "No measured case had B, Si, P, a bare cluster or a C–C scission, and the error in an energy of formation grows with each atom.", "A random 162 steps were searched again on PET-MAD alone, about three times as hard and from another seed. In rev-vdW-DF2 its top was over 0.1 eV lower (about 14% of a typical barrier) in 24, and that much higher in 11. Only 10 of the lower ones were converged saddles that lead to the products, and those were at most 0.5 eV lower.", "As a test of the program alone, VASP made r²SCAN+rVV10 single points on the same structures for 1099 steps of smaller fragments without spin. Its barriers differed from our DFT code's by a mean 0.004 eV (0.6% of their mean size), and by at most 0.03."], "outcome": "The top is a saddle that was converged on DFT's forces, with a negative curvature along its mode. DFT relaxations from its two sides gave the structures before and after it. Those could stop at 0.05 eV/Å, so either may be a shelf and no true minimum.", "top_above_the_reactants_eV": {"rev-vdW-DF2": 0.78, "r²SCAN+rVV10": 0.77, "optB88-vdW": 0.76, "RPBE": 0.85, "range": "0.09 eV, 11% of their mean size (0.02 eV without RPBE)"}, "reaction_energy_eV": {"rev-vdW-DF2": 1.02, "r²SCAN+rVV10": 1.15, "optB88-vdW": 0.89, "RPBE": 0.94, "range": "0.26 eV, 26% of their mean size (0.26 eV without RPBE)", "signs": "agree"}, "rates": {"about": "By transition-state theory, at kT/h over the highest in free energy of the top and the two sides, with no tunnelling, diffusion or count of equivalent paths. Where two fragments meet, a constant is per site, and is to be multiplied by both coverages. The adsorbate's atoms vibrate harmonically on a rigid slab, with imaginary modes and those under 50 cm⁻¹ raised to that, which understates the entropy of what is loosely bound.", "°C": [200, 300, 400], "forward": {"rev-vdW-DF2_zero_point_change_to_the_top_eV": -0.02, "rev-vdW-DF2_prefactor_over_the_top_at_300_°C_per_s": "8.4e+12", "log10_rate_constant_per_s": {"rev-vdW-DF2": [2.2, 4.2, 5.6], "r²SCAN+rVV10": [0.9, 3.1, 4.7], "optB88-vdW": [3.6, 5.3, 6.6], "RPBE": [3.1, 4.9, 6.2], "range": [2.7, 2.2, 1.9], "range_without_RPBE": [2.7, 2.2, 1.9]}}, "backward": "In every method its free energy only falls, so it's at the theory's ceiling of kT/h, about 1e13 per s."}, "in_rev-vdW-DF2": {"apart": {"BBB*": "B to 2 Ni and 2 Si; B to 1 Ni and 2 Si (×2)", "B*": "B to 1 Ni and 3 Si", "B2*": "B to 1 Ni and 2 Si; B to 1 Ni and 1 Si"}, "along_the_path": {"before": {"eV_against_the_top_on_the_structures_mesh": -0.72, "parting_B1–B2_Å": 1.68, "bonded": "B to 2 Ni and 2 Si; B to 1 Ni and 2 Si (×2)"}, "top": {"eV_against_the_top_on_the_structures_mesh": 0.0, "parting_B1–B2_Å": 2.4, "bonded": "B to 2 Ni and 2 Si; B to 1 Ni and 2 Si (×2)"}, "after": {"eV_against_the_top_on_the_structures_mesh": -0.42, "parting_B1–B2_Å": 3.41, "bonded": "B to 3 Ni and 3 Si; B to 1 Ni and 1 Si; B to 1 Ni and 2 Si"}}, "at_the_top": {"bonds_to_the_slab_Å": {"B1–Si(s)": [1.94, 2.12], "B1–Ni(s)": [1.96, 2.2], "B2–Si(s)": [1.96, 2.51], "B2–Ni(s)": [2.14], "B3–Si(s)": [1.96, 1.98], "B3–Ni(s)": [2.32]}, "own_bonds_Å": {"B2–B3": 1.59}, "bader_charge_e": -2.37, "bader_charges_e": {"B1": -0.83, "B2": -0.71, "B3": -0.83}, "work_function_eV": {"clean": 4.74, "with_it": 4.86}, "d_band_centre_of_the_bonded_atoms_when_clean_eV": -2.67, "largest_move_of_a_slab_atom_Å": 1.35, "wavenumbers_cm-1": "296i 226 337 341 451 514 609 754 1091", "structure_Å": "B1 0.00 0.00 0.05; B2 0.16 -2.09 1.23; B3 1.74 -2.09 1.36; Si(s) -1.17 -0.89 -1.48; Ni(s) -1.21 1.33 -0.73; Ni(s) 0.87 -1.84 -0.78; Si(s) 1.74 -0.17 0.89; Si(s) -1.20 -2.99 0.13; Si(s) 2.84 -3.10 0.10"}}, "notes": ["In rev-vdW-DF2, r²SCAN+rVV10, optB88-vdW, RPBE the top lies below the reactants or the products, so the barrier is only the rise to the higher of those."], "notes_on_the_results": {"doubts": ["BBB* moves an atom of the slab by 1.08 Å, so it doesn't simply lie on the face as that was cut.", "The top moves an atom of the slab by 1.35 Å, so it doesn't simply lie on the face as that was cut.", "The minimum just after the top lies 0.78 eV below the products apart, so the way back from there is that much higher."]}, "run_times": ["a search for a fragment's poses with the learned potential PET-MAD (111 atoms): 755 s on 16 vCPUs (Intel Xeon).", "a search for a step's saddles with the learned potential PET-MAD (111 atoms): 1,087 s on 16 vCPUs (AMD EPYC).", "rev-vdW-DF2 search for a saddle and its ends in our DFT code, with the learned potential PET-MAD choosing the steps (111 atoms): 1,136 s on 16 vCPUs (Intel Xeon).", "rev-vdW-DF2 relaxation of a slab in our DFT code (108 atoms): 33 s on 16 vCPUs (AMD EPYC).", "rev-vdW-DF2 single point on a slab in our DFT code, with a search for lower electronic states, 3 runs (108 to 111 atoms): 17 to 372 s each on 16 vCPUs (AMD EPYC).", "r²SCAN+rVV10 single point on a slab in our DFT code, with a search for lower electronic states, 2 runs (108 to 111 atoms): 141 to 802 s each on 16 vCPUs (AMD EPYC, Intel Xeon).", "optB88-vdW single point on a slab in our DFT code, with a search for lower electronic states, 2 runs (108 to 111 atoms): 29 to 43 s each on 16 vCPUs (AMD EPYC).", "RPBE single point on a slab in our DFT code, with a search for lower electronic states, 2 runs (108 to 111 atoms): 36 to 59 s each on 16 vCPUs (AMD EPYC).", "searches for saddles and their ends with a learned potential, and not DFT (111 atoms): 15 s on one shared H100.", "rev-vdW-DF2 force constants of an adsorbate by finite differences in our DFT code (111 atoms): 286 s on 16 vCPUs (AMD EPYC)."]}